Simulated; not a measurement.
{"formula": "K2AsTe2", "space_group": "Pnma", "property": "band gap", "method": {"name": "HSE06, without phonons or spin–orbit coupling, but for the values that name the coupling", "program": "dft", "known_error": "In our tests on 150 semiconductors to which it gave 1 to 4 eV, HSE06 missed the measured gap by 0.3 eV on average, and was up to about 1 eV too narrow in ionic ones."}, "notes": ["HSE06's band edges were sought on its k-mesh, at points where the ground state's bands lie at or near their edges, and where its own levels pointed to a narrower gap. So a place that symmetry doesn't fix is usually taken from those bands, and is only rough.", "The change that spin–orbit coupling makes to the gap is from HSE06 made self-consistent with it.", "In our tests on 16 gaps under 4 eV, HSE06 with the coupling was 0.2 eV narrower than measured on average, and it can be 1 eV narrower in an ionic crystal.", "Coordinates of k are in the reciprocal axes of the conventional cell."], "structure": {"cell": {"a": 19.789, "b": 8.268, "c": 9.015}, "sites": [["K", "4c", 0.0431, 0.25, 0.0812], ["K", "4c", 0.1889, 0.25, 0.5008], ["K", "4c", 0.2153, 0.25, 0.8981], ["K", "4c", 0.4426, 0.25, 0.9249], ["As", "4c", 0.3483, 0.25, 0.312], ["As", "4c", 0.387, 0.25, 0.575], ["Te", "8d", 0.0807, 0.0043, 0.7399], ["Te", "8d", 0.1797, 0.5071, 0.1855]], "relaxed_in": "r²SCAN+rVV10", "starting_structure": "a measured one from the Crystallography Open Database"}, "values": {"band_gap_eV": 1.68, "gap_type": "indirect", "valence_top_at": "Γ", "conduction_bottom_at": "zone-boundary point k = (0, 0, 0.5)", "least_direct_gap_eV": 1.78, "least_direct_gap_at": "near k = (0, 0, 0.22)", "band_gap_with_spin_orbit_eV": 1.59, "least_direct_gap_with_spin_orbit_eV": 1.68}, "ground_state": {"method": "r²SCAN+rVV10", "program": "dft", "energy_above_hull_meV_per_atom": 0, "band_gap_eV": 1.23, "band_gap_with_spin_orbit_eV": 1.16, "magnetic_order": "none"}, "run_times": {"this_property": ["HSE06 single point with band energies, 2 runs (40 atoms, 4 k-points): 65 s (bands at 2 k-points) and 2.6 min (bands at 7 k-points) on 32 vCPUs (Intel Xeon).", "HSE06+SOC single point with band energies (40 atoms, 4 k-points, bands at 2 k-points): 7.8 min on 32 vCPUs (Intel Xeon).", "Together these used 6.1 vCPU-hours."]}}